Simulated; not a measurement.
{"formula": "NaBi2PaS6", "space_group": "R3", "property": "electric field gradients and quadrupole couplings", "method": {"name": "r²SCAN+rVV10", "program": "dft", "known_error": "In our tests on 74 crystals, 83 quadrupole couplings of various elements lay typically 10% from the measured ones, and within 25% four times in five, though small ones can be far off."}, "notes": ["The gradients are for atoms at rest. Vzz is the tensor's principal value of largest size. A coupling is the size of eQVzz/h, for the isotope's tabulated quadrupole moment Q (Stone, IAEA, INDC(NDS)-0833, 2021, and for Bi arXiv:2503.19488). A site's number counts its element's sites in the structure's order. The gradients are calculated with harder PAW data than usual, which can change the gradients at elements other than Bi by about a tenth.", "Spin–orbit coupling is left out, which can move the gradients at and beside Bi and Pa. In our tests it moved some heavy elements' by next to nothing, and Bi's in Bi₂Se₃ by over half.", "The remaining notes are on the crystal's structure and ground state.", "Few compounds of Pa have been made, so a missing competing phase is likelier than usual.", "Without spin–orbit coupling, the gap in r²SCAN+rVV10 of a compound of Pb, Bi or Po can be far wider than the real one, as it is in PbTe and Bi₂Te₃.", "With spin–orbit coupling a gap in r²SCAN+rVV10 is usually too narrow, so it needn't be nearer the real one than the gap without."], "values": {"sites": {"Na": {"Vzz_1e21_V_per_m2": 0.29, "asymmetry": 0.0, "isotope": "23Na", "quadrupole_coupling_size_MHz": 0.739, "highest_NQR_line_MHz": 0.37}, "Bi1": {"Vzz_1e21_V_per_m2": -5.26, "asymmetry": 0.0, "Vzz_axis": "along c", "isotope": "209Bi", "quadrupole_coupling_size_MHz": 53.6, "highest_NQR_line_MHz": 8.94}, "Bi2": {"Vzz_1e21_V_per_m2": 1.43, "asymmetry": 0.0, "Vzz_axis": "along c", "isotope": "209Bi", "quadrupole_coupling_size_MHz": 14.5, "highest_NQR_line_MHz": 2.42}, "Pa": {"Vzz_1e21_V_per_m2": 4.96, "asymmetry": 0.0}, "S1": {"Vzz_1e21_V_per_m2": 7.1, "asymmetry": 0.6, "isotope": "33S", "quadrupole_coupling_size_MHz": 11.9, "highest_NQR_line_MHz": 6.31}, "S2": {"Vzz_1e21_V_per_m2": 8.4, "asymmetry": 0.37, "isotope": "33S", "quadrupole_coupling_size_MHz": 14.1, "highest_NQR_line_MHz": 7.2}}}, "structure": {"cell": {"a": 6.997, "c": 18.564}, "sites": [["Na", "3a", 0, 0, 0], ["Bi", "3a", 0, 0, 0.2009], ["Bi", "3a", 0, 0, 0.707], ["Pa", "3a", 0, 0, 0.5097], ["S", "9b", 0.0067, 0.3671, 0.7707], ["S", "9b", 0.0417, 0.6683, 0.2683]], "relaxed_in": "r²SCAN+rVV10", "starting_structure": "a calculated one from the Alexandria database"}, "ground_state": {"method": "r²SCAN+rVV10", "program": "dft", "energy_above_hull_meV_per_atom": 41, "magnetic_order": "none"}, "notes_on_the_results": {"notes": ["By Löwdin's projections, Bi1's p orbital along the axis of Vzz holds 0.72 electrons, and the two across it 0.69 each on average; Bi2's p orbital along the axis of Vzz holds 0.68 electrons, and the two across it 0.70 each on average. These counts move charge from anions to cations, so they compare only between sites with like neighbours, and to about 0.03 electron. In our tests an imbalance of under 0.2 electron followed the gradient poorly."]}, "run_times": {"this_property": ["r²SCAN+rVV10 single point with electric field gradients (10 atoms, 162 k-points, 800 eV cutoff): 2.5 min on 4 vCPUs (Intel Xeon).", "r²SCAN+rVV10 single point (10 atoms, 162 k-points): 48 s on 4 vCPUs (Intel Xeon).", "Together these used 13 vCPU-minutes."]}}